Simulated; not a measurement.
{"formula": "PdAs2O6", "space_group": "P-31m", "property": "band gap and magnetic moments under pressure", "method": {"name": "r²SCAN, from cells of slightly less and more volume with the shape and atoms relaxed, at 0 K", "program": "dft", "known_error": "In our tests of r²SCAN on nine mostly stiff crystals without moments, the gap's dE/d ln V was on average 1.0 eV from the measured one and its dE/dP 7 meV per GPa, though a soft crystal's error per GPa can be many times that, and those tests say nothing of a magnet's slopes."}, "notes": ["The remaining notes are on the crystal's structure and ground state.", "r²SCAN can choose the wrong magnetic order, or give one to a crystal that really has none."], "caution": "Some of these results are doubtful; see the notes after them.", "structure": {"cell": {"a": 4.842, "c": 4.688}, "sites": [["Pd", "1a", 0, 0, 0], ["As", "2d", "1/3", "2/3", 0.5], ["O", "6k", 0.3719, 0, 0.2838]], "relaxed_in": "r²SCAN", "starting_structure": "a calculated one from the Materials Project"}, "values": {"gap_slope_with_pressure_meV_per_GPa": 1.8, "gap_slope_with_log_volume_eV": -0.28, "least_direct_gap_slope_with_log_volume_eV": -0.34, "log_moment_slope_with_log_volume": -0.01, "hydrostatic_bulk_modulus_GPa": 154}, "ground_state": {"method": "r²SCAN", "program": "dft", "energy_above_hull_meV_per_atom": 0, "band_gap_eV": 1.91, "magnetic_order": "antiferromagnetic"}, "notes_on_the_results": {"notes": ["With 2% less and more volume (steps of 0.02 in ln V), and the shape and atoms relaxed, in the same magnetic order, the pressure changes by +3.26 and −2.90 GPa, which is a bulk modulus of 154 GPa. Each 1% of volume changes a by 0.18% and c by 0.63%.", "The r²SCAN gap changes by +4 meV when squeezed and by −7 meV when stretched, so dE/d ln V is −0.28 eV and dE/dP is 1.8 meV per GPa.", "The least direct gap changes by +5 meV when squeezed and by −8 meV when stretched, so its dE/d ln V is −0.34 eV and its dE/dP is 2.2 meV per GPa.", "The integral of the spin density's size, which is 0.21 μB per atom, changes by +0.02% when squeezed and by −0.03% when stretched, so d ln m/d ln V is −0.01.", "A slope of under 1 eV in the volume is within the method's error, so even its sign is unsure.", "The remaining notes are on the crystal's structure and ground state.", "Without a U, the gap in r²SCAN of a compound with moments on an open d shell can be several times too narrow."]}, "run_times": {"this_property": ["r²SCAN relaxation in a fixed cell, 5 runs (18 atoms, 256 k-points, spin-polarised): from 11 s (1 step) to 16 s (3 steps) on 16 vCPUs (AMD EPYC), summing to 68 s.", "r²SCAN single point with band energies, 3 runs (18 atoms, 256 k-points, spin-polarised): from 12 s (bands at 27 k-points) to 12 s (bands at 31 k-points) on 16 vCPUs, summing to 36 s.", "Together these used 28 vCPU-minutes."]}}